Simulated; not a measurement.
{"formula": "MnCuAl", "space_group": "P4/nmm", "property": "orbital make-up of the electronic states", "method": {"name": "r²SCAN, with Löwdin's projections of the states", "program": "our DFT code", "known_error": "In our tests on 61 crystals, our DFT code and VASP agreed within 0.05 eV on a centre and 1 point on a share nine times in ten, but another choice of orbitals often changes a share by 10 to 60% of itself, and typically moves a centre by 0.1 eV, or by 0.3 for an early metal's d and 0.7 for a metal's p."}, "notes": ["Our DFT code projects the states on free atoms' orbitals, made orthogonal by Löwdin's method, and our own script averages over energy, so counts and shares are approximate.", "A shell's centre is the mean energy of the middle 80% of its filled states, over all its element's atoms, and its marks are the means around their 10% and 90% points. Its count includes its share of the bonds, so a formally empty shell has one too.", "Energies are from the Fermi level, and states are counted down to −12 eV, or −17 for Al 3p. A shell may have gaps between its marks, so its centre is a mean and needn't be a level. Weight in a distant band can pull a mark far out, and the centre too.", "Densities of states are of both spins, and are converged to about 5%, except beside narrow peaks and in dips. Those at the Fermi level are averaged over about 0.1 eV, so beside a steep edge they take in its tail.", "The rest of the states lies in shells that aren't named, such as most elements' outer s, or in no orbital, as between the atoms. Most metals' empty p shells aren't projected on, so their neighbours' counts and shares take in part of that weight.", "The remaining notes are on the crystal's structure and ground state.", "r²SCAN can give a metal moments that are too large, or that the real one lacks, and can choose the wrong order.", "r²SCAN's large moments on Mn made several metals' volumes over 5% too large in our tests."], "values": {"filled_shells": {"Mn 3d": {"electrons_per_atom": 5.7, "centre_eV": -2.9, "lower_mark_eV": -4.4, "upper_mark_eV": -0.8}, "Cu 3d": {"electrons_per_atom": 9.7, "centre_eV": -3.66, "lower_mark_eV": -5.0, "upper_mark_eV": -2.5}, "Al 3p": {"electrons_per_atom": 2.7, "centre_eV": -4.01, "lower_mark_eV": -7.8, "upper_mark_eV": -0.9}}, "states_at_the_fermi_level_per_eV_per_atom": 0.38, "mean_states_per_eV_per_atom_in_ranges_from_the_fermi_level": {"−1.5 to 0 eV": 0.47, "−0.3 to 0 eV": 0.55, "0 to 0.3 eV": 0.34, "0 to 1.5 eV": 0.47}, "shares_at_the_fermi_level_percent": {"Mn 3d": 54, "Al 3p": 19, "Cu 3d": 6, "the rest": 21}, "states_at_the_fermi_level_per_eV_per_atom_of_its_element": {"Mn 3d": 0.62, "Cu 3d": 0.065, "Al 3p": 0.22}}, "structure": {"origin_choice": 2, "cell": {"a": 2.927, "c": 9.182}, "sites": [["Mn", "2c", 0.25, 0.25, 0.0846], ["Cu", "2c", 0.25, 0.25, 0.4246], ["Al", "2c", 0.25, 0.25, 0.735]], "relaxed_in": "r²SCAN", "starting_structure": "a calculated one from the Alexandria database"}, "ground_state": {"method": "r²SCAN", "program": "our DFT code", "energy_above_hull_meV_per_atom": 68, "magnetic_order": "antiferromagnetic"}, "notes_on_the_results": {"notes": ["Within 1.5 eV of the Fermi level the density of states, per eV and atom and averaged over about 0.1 eV, is highest (0.67) at the upper end of that range. Within 1.5 eV of the Fermi level it is lowest (0.31) at +0.15 eV."]}, "run_times": {"this_property": ["Our DFT code, r²SCAN single point with density of states (12 atoms, 432 k-points, 1,936-point k-mesh for the density of states, spin-polarised): 49 s on 16 vCPUs (AMD EPYC)."]}}